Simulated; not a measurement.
{"film": "amorphous In–Ga oxide (In:Ga = 1:5)", "defect": "one added H", "method": "Plane-wave PAW DFT in our DFT code, at the one k-point (¼, ¼, ¼) and at the film's own fixed lattice. r²SCAN found the structures, with the middle of a smooth cutoff at 330 eV in the searches and then at 540 eV. HSE06, DD-PBE0 and HISS are single points at those structures, at 510 eV. DD-PBE0 has 1/ε∞ = 0.298 of exact exchange, by the film's calculated ε∞, and HISS is a double range-separated hybrid. An even number of electrons was relaxed without spin, and then tested for a lower magnetic state in r²SCAN, but in the hybrids only at saddles with a narrow gap. \"HSE06, relaxed\" is no single point, but has each structure converged again in HSE06. At each charge DFT relaxed starting structures about the site, and for a full shell that stayed there a learned potential proposed more. The lowest form at the site was taken, which needn't be the lowest in the cell. Where hops were searched, it then settled, step by step, into any lower minimum that it reaches with its electrons kept, either over less than 0.2 eV or, if that minimum is no hop away, by a way no higher than its lowest hop. Values are for the settled form unless they say otherwise. H was searched throughout one sphere, of radius 3.5 Å about an O, so its forms lie at different places. At +1 it's a hydroxyl. At −1 it was searched as H⁻ on metal, and separately as a hydroxyl beside two electrons that metals trap within 4.2 Å of the H, and a level takes the lower of those in each method unless it says otherwise. That second search mostly began by drawing two metals together as the O between them made way. It had no learned potential, hops or settling, so how fast its form arises is unknown, and charge 0 wasn't started from it. A formation energy has the Fermi level at the conduction edge, counts O from ½O₂ and H from ½H₂ at rest, and has Kumagai and Oba's correction for a charge's images. A level (q/q′) is the Fermi level at which those charges tie. Levels are counted from the same method's conduction edge in the perfect cell, with its atoms at rest, so a negative one is in the gap and a positive one in the band. A hop moves an O or H by over 1.5 Å to another site, or changes what an H is bonded to. It keeps any trapped electrons at every minimum and saddle on its way, and in r²SCAN has a barrier back of at least 0.15 eV. Its barrier is r²SCAN's highest saddle over the start, with no zero-point energy or correction for images. Where it has several, those within 0.1 eV of that one were tested too, and some lower ones, as where its prefactor is large. Its rate adds the waiting time over any of them that lengthens the wait by a quarter or more in some method. An untested one may still be the slowest. A rate is along that one way, and counts no time in any minimum but the start. A hop's end may fall further. A single hop may be undone, so these aren't the activation energies of diffusion. Rates are from harmonic transition-state theory with quantum modes and no thermal expansion, times Skodje and Truhlar's tunnelling factor for a parabolic barrier. A prefactor is one saddle's rate divided by exp(−barrier/kT), so it includes the zero-point energy, which the barrier leaves out. Every method's rate has r²SCAN's prefactor, in which any other mode within 15 cm⁻¹ of zero counts as 15. A site that has no such form, as one that traps nothing, has no value. A hop is a site's lowest of its sort in r²SCAN, even where the defect would sooner ionise. A site has no value where none of that sort was converged, and may have none where its search suggests a lower one, so those that have one needn't be typical. Nor has it one in a method in which the hop is shallow, with a filled level at its start or a counted saddle over the conduction edge or within 0.3 eV of it. Two sites of a cell that give the same values, as where they lead to one form, count once. Each quantity is over the sites that have it in all the methods shown, and a method that lacks over a fifth of its sites isn't shown. Sites are grouped by the metals about the vacant site, the hydroxyl's O or the hydride, and for a level about the O that was taken out.", "film's_making": "The film is modelled by 8 cubic, periodic and stoichiometric cells of 180 atoms, with no surface and no hydrogen of their own. A learned potential cooled each from a melt, at 10 K/ps from 1,900 to 700 K, at no pressure. r²SCAN relaxed the cells to zero pressure, though a cube keeps a shear stress of about 1 GPa, and aged them: it put a vacancy (neutral, and +2) or a proton at each O, or a hydride beside each metal atom, relaxed, undid that and relaxed again, and kept any form that was over 0.04 eV lower with no O–O or metal–metal bond. A wider search can still find lower ones. A sputtered or ALD film isn't made so, and its structure may differ.", "known_errors": {"levels": "At 34 sites r²SCAN's search was repeated with twice the effort and another seed. Of their 60 forms, 49 kept their energy within 0.05 eV. Seven came out lower, by up to 0.4 eV (about 30% of r²SCAN's gap), and four higher, by up to 0.75. Forms in five compositions were relaxed again in cells eight times as large, in r²SCAN at the lower cutoff and with no new search. Some bare vacancies then gave their electrons to the band, and fell by 0.4 to 1.5 eV (30% of r²SCAN's gap or more), so the small cell can hold forms that a film wouldn't. They were all three neutral ones whose filled level lay within 0.3 eV of the conduction edge, three of 13 from there to 0.7, and seven of nine at +1 within 0.6, but none of 13 deeper forms. With electrons kept at the defect, 39 levels moved by 0.05 eV (root mean square; 4% of that gap), and 81 formation energies by 0.06, but 20 others, in which more than five atoms move over 0.5 Å, by 0.18 (15%). At the same structures, 16 r²SCAN levels differed in VASP by 0.04 eV, and 40 formation energies by 0.07 (root mean squares; 3 and 5% of the gap). From each method's conduction edge, 29 levels lay on average 0.57 eV higher in r²SCAN than in the RPA with G₀W₀'s edge, and 0.40 higher in HSE06 (19 and 14% of G₀W₀'s gap). DD-PBE0's and HISS's differed from the RPA's by 2 and 5% of it (root mean squares), though their gaps are 17% wider. Those tests were made before the hydroxyl was searched at −1. With about twice the starts its energy stayed within 0.05 eV at 17 of 24 sites, fell at six, by up to 0.3 eV (about 25% of r²SCAN's gap), and rose at one, by 0.4. A site then also starts from the whole cell's other minima, which lowered about one in eight, by a median of 0.3 eV and up to 1.2. Others may be missed by as much. In cells eight times as large, 20 forms with two electrons trapped beside one H were relaxed again too. Five of the nine whose filled level lay over r²SCAN's conduction edge or within 0.3 eV of it gave them to the band, but none of 11 deeper ones. With their electrons kept, their levels moved by 0.05 eV (root mean square; 3% of r²SCAN's gap). With the hydroxyl, 13 r²SCAN levels differed in VASP by 0.02 eV (2% of the gap), and 11 lay on average 0.57 eV over the RPA's, HSE06's 0.36 over, DD-PBE0's 0.04 under and HISS's 0.06 over (19, 12, 1 and 2% of G₀W₀'s gap). The correction for images puts its whole charge at the H, which by a model of two point charges lowers its level by about 0.02 eV.", "hops": "At 34 sites r²SCAN's search was repeated with twice the effort and another seed. Of their 50 lowest barriers, 37 stayed within 0.05 eV. The rest moved by a median of 24%, and three several-fold, mostly as the defect began in another form. At the full cutoff and with opposite finite differences, 12 hops' r²SCAN prefactors moved by 0.08 of a decade (root mean square; 20%), but the harmonic approximation itself wasn't tested. Converged again in cells eight times as large, in r²SCAN at the lower cutoff, 61 barriers moved by 0.10 eV (root mean square; 12% of their mean), and most where the defect rearranges the film widely. Nine more had saddles whose filled level lay over r²SCAN's conduction edge or within 0.3 eV of it, and at least four of those ionised. Even with their electrons kept at the defect, the nine fell by 25% on average (17% in HSE06 at those structures), and two by over 75%. At the same structures, 31 r²SCAN barriers differed in VASP by 0.05 eV (root mean square; 6%). Against the RPA at the same structures, 36 barriers of defects with H were on average 12% lower in r²SCAN, and 7 to 8% in HSE06 and DD-PBE0, while HISS's scattered by 12%. For 24 of bare vacancies, the root mean square difference was 5% in HSE06 and DD-PBE0, 10% in r²SCAN and 14% in HISS. "}, "lab_check": {"levels": "We found no measured thermodynamic level or formation energy of this defect in an amorphous film, so those and their trends with composition are unchecked. r²SCAN and HSE06 make H a shallow donor in crystalline ZnO, In₂O₃ and β-Ga₂O₃, as H or muonium is observed to be, while DD-PBE0 and HISS put its (+1/−1) level 0.3 eV under β-Ga₂O₃'s conduction edge. In dense amorphous InGaZnO₄ each method makes the lowest H⁺ stabler than the lowest H⁻ up to the conduction edge, in all eight cells, and in HSE06 no neutral atom was stable at any of 58 sites, as measured carriers and muons imply. A hydroxyl beside two trapped electrons, which was searched after that check, is stabler than the cell's lowest H⁺ at the edge in one of them in DD-PBE0 and HISS, and in none in r²SCAN or HSE06. With no bar set, H⁻'s filled level there (at the 50 or so sites where it stood out from the valence band) was on average 27% shallower in HSE06 than a measured state that grows with H but may be OH's, and 3 to 6% deeper in HISS and DD-PBE0. Five of hydrogen's harmonic wavenumbers in crystalline ZnO and In₂O₃ were 5.3% from measured ones in r²SCAN (root mean square, with the stretches' anharmonicity taken out), which just misses our bar of 5%. HSE06's gap of amorphous InGaZnO₄ is 21% under measured ones, and DD-PBE0's and HISS's are 8 to 9% over.", "hops": "We found no measurement of single hops in a film, or of H⁻'s, so only H⁺'s long-range diffusion was tested. For H⁺ in crystalline In₂O₃, HSE06's diffusivity at 450 °C was 6 times the measured one, within our bar of 30 times, but its activation energy was 44% (0.21 eV) too high, which misses our bar of 25%. In amorphous InGaZnO₄, HSE06's diffusivity (a geometric mean of eight cells) was off from four measured ones by a factor of 12 (from the logarithms' root mean square), within the bar of 30, being about 12 times too low at 100 °C and 19 times too high at 400. Its activation energy was 54% (0.44 eV) over the slope through those four, which misses the bar of 25%, and the other methods' were 46 to 68% over. The search was widened after the first comparison, in which HSE06 had a factor of 14 and 61%. The four are from one study, by way of a later paper's figure, of films rich in H whose ratio we took to be 1:1:1, and don't lie on one line: deuterium's slope up to 200 °C is 0.89 eV, and H's from 300 °C is 1.29. In crystalline ZnO, where we set no bar as measured slopes disagree, HSE06's diffusivity at 300 °C was about 85 times two measured ones, which traps may lower. Models of films' anneals and transistors' drift that were built on like calculations have missed their tests against measurements."}, "density_g/cm³": 5.5, "sites": "32 in 8 cells, each chosen at random, apart from its cell's others", "mean_gap_eV": {"r²SCAN": 2.0, "HSE06": 3.12, "DD-PBE0": 4.31, "HISS": 4.13, "HSE06, relaxed": 3.16}, "sites_that_trap_no_further_electrons_in_r²SCAN,_which_alone_searched_them": 0, "other_sites_by_their_stable_charge_at_the_conduction_edge,_before_any_hop": {"r²SCAN": {"+1": 32}, "HSE06": {"+1": 30, "−1": 2}, "DD-PBE0": {"−1": 24, "+1": 8}, "HISS": {"+1": 17, "−1": 15}, "HSE06, relaxed": {"+1": 29, "−1": 2}}, "sites_whose_lowest_way_out_found_in_r²SCAN_is_to_ionise,_by_charge": {"−1": 4}, "the level (+1/−1) from the conduction edge, in eV": {"sites": 31, "mean": {"r²SCAN": 0.56, "HSE06": 0.35, "DD-PBE0": -0.13, "HISS": 0.04, "HSE06, relaxed": 0.32}, "standard_deviation": {"r²SCAN": 0.22, "HSE06": 0.23, "DD-PBE0": 0.23, "HISS": 0.23, "HSE06, relaxed": 0.23}, "least": {"r²SCAN": 0.13, "HSE06": -0.09, "DD-PBE0": -0.56, "HISS": -0.36, "HSE06, relaxed": -0.12}, "most": {"r²SCAN": 1.04, "HSE06": 0.84, "DD-PBE0": 0.37, "HISS": 0.55, "HSE06, relaxed": 0.81}}, "the level (+1/−1) from the conduction edge once each charge has made the most downhill of its lowest few hops, if any, in eV": {"sites": 30, "mean": {"r²SCAN": 0.58, "HSE06": 0.38, "DD-PBE0": -0.1, "HISS": 0.06, "HSE06, relaxed": 0.34}, "standard_deviation": {"r²SCAN": 0.25, "HSE06": 0.26, "DD-PBE0": 0.26, "HISS": 0.26, "HSE06, relaxed": 0.25}, "least": {"r²SCAN": 0.13, "HSE06": -0.09, "DD-PBE0": -0.56, "HISS": -0.36, "HSE06, relaxed": -0.12}, "most": {"r²SCAN": 1.15, "HSE06": 0.97, "DD-PBE0": 0.51, "HISS": 0.73, "HSE06, relaxed": 0.93}}, "the formation energy at charge +1, in eV": {"sites": 31, "mean": {"r²SCAN": -0.4, "HSE06": -0.19, "DD-PBE0": 0.28, "HISS": 0.14, "HSE06, relaxed": -0.15}, "standard_deviation": {"r²SCAN": 0.29, "HSE06": 0.3, "DD-PBE0": 0.3, "HISS": 0.32, "HSE06, relaxed": 0.3}, "least": {"r²SCAN": -1.23, "HSE06": -1.06, "DD-PBE0": -0.59, "HISS": -0.76, "HSE06, relaxed": -1.03}, "most": {"r²SCAN": 0.13, "HSE06": 0.34, "DD-PBE0": 0.83, "HISS": 0.74, "HSE06, relaxed": 0.38}, "HSE06's_mean_by_the_metals": {"Ga2": "-0.20 at 13 sites", "In2Ga": "-0.02 at 5 sites", "InGa": "-0.31 at 9 sites", "InGa2": "-0.08 at 4 sites"}}, "the formation energy at charge −1, in eV": {"sites": 31, "mean": {"r²SCAN": 0.71, "HSE06": 0.5, "DD-PBE0": 0.03, "HISS": 0.22, "HSE06, relaxed": 0.47}, "standard_deviation": {"r²SCAN": 0.35, "HSE06": 0.37, "DD-PBE0": 0.36, "HISS": 0.35, "HSE06, relaxed": 0.37}, "least": {"r²SCAN": 0.01, "HSE06": -0.29, "DD-PBE0": -0.79, "HISS": -0.62, "HSE06, relaxed": -0.33}, "most": {"r²SCAN": 1.23, "HSE06": 1.11, "DD-PBE0": 0.68, "HISS": 0.88, "HSE06, relaxed": 1.08}}, "the highest filled Kohn–Sham level with over 8% on H, where that is near or over the valence edge, at charge −1, from the conduction edge, in eV": {"sites": 25, "mean": {"r²SCAN": -1.74, "HSE06": -2.69, "DD-PBE0": -3.83, "HISS": -3.56, "HSE06, relaxed": -2.7}, "standard_deviation": {"r²SCAN": 0.19, "HSE06": 0.22, "DD-PBE0": 0.22, "HISS": 0.24, "HSE06, relaxed": 0.21}, "least": {"r²SCAN": -2.13, "HSE06": -3.11, "DD-PBE0": -4.28, "HISS": -3.99, "HSE06, relaxed": -3.13}, "most": {"r²SCAN": -1.35, "HSE06": -2.25, "DD-PBE0": -3.37, "HISS": -3.04, "HSE06, relaxed": -2.26}, "HSE06's_mean_by_the_metals": {"Ga": "-2.75 at 12 sites", "Ga2": "-2.60 at 5 sites", "InGa": "-2.77 at 5 sites"}, "note": "It leaves out any site whose level is buried in the valence band in one of these methods, and so may be too shallow."}, "the trapped electrons' Kohn–Sham level, where it's the highest filled one, at charge −1, from the conduction edge, in eV": {"sites": 29, "mean": {"r²SCAN": -0.97, "HSE06": -1.67, "DD-PBE0": -2.72, "HISS": -2.29, "HSE06, relaxed": -1.72}, "standard_deviation": {"r²SCAN": 0.26, "HSE06": 0.3, "DD-PBE0": 0.31, "HISS": 0.34, "HSE06, relaxed": 0.28}, "least": {"r²SCAN": -1.44, "HSE06": -2.19, "DD-PBE0": -3.27, "HISS": -2.89, "HSE06, relaxed": -2.25}, "most": {"r²SCAN": -0.49, "HSE06": -1.13, "DD-PBE0": -2.15, "HISS": -1.68, "HSE06, relaxed": -1.23}, "note": "It leaves out any site whose level is buried in the valence band in one of these methods, and so may be too shallow."}, "the level (+1/−1) from the conduction edge with H⁻ alone at −1, in eV": {"sites": 32, "mean": {"r²SCAN": 0.7, "HSE06": 0.51, "DD-PBE0": 0.03, "HISS": 0.17, "HSE06, relaxed": 0.48}, "standard_deviation": {"r²SCAN": 0.2, "HSE06": 0.19, "DD-PBE0": 0.19, "HISS": 0.21, "HSE06, relaxed": 0.19}, "least": {"r²SCAN": 0.37, "HSE06": 0.21, "DD-PBE0": -0.29, "HISS": -0.18, "HSE06, relaxed": 0.18}, "most": {"r²SCAN": 1.2, "HSE06": 1.02, "DD-PBE0": 0.54, "HISS": 0.72, "HSE06, relaxed": 0.99}}, "the formation energy at charge −1 with H⁻ alone, in eV": {"sites": 32, "mean": {"r²SCAN": 0.98, "HSE06": 0.82, "DD-PBE0": 0.32, "HISS": 0.46, "HSE06, relaxed": 0.79}, "standard_deviation": {"r²SCAN": 0.25, "HSE06": 0.25, "DD-PBE0": 0.27, "HISS": 0.31, "HSE06, relaxed": 0.25}, "least": {"r²SCAN": 0.5, "HSE06": 0.37, "DD-PBE0": -0.12, "HISS": -0.04, "HSE06, relaxed": 0.34}, "most": {"r²SCAN": 1.6, "HSE06": 1.51, "DD-PBE0": 1.07, "HISS": 1.39, "HSE06, relaxed": 1.48}, "HSE06's_mean_by_the_metals": {"Ga": "0.83 at 14 sites", "Ga2": "0.90 at 5 sites", "InGa": "0.67 at 9 sites"}}, "the energy at charge −1 of the hydroxyl beside trapped electrons, over H⁻'s, in eV": {"sites": 29, "mean": {"r²SCAN": -0.28, "HSE06": -0.33, "DD-PBE0": -0.29, "HISS": -0.2, "HSE06, relaxed": -0.33}, "standard_deviation": {"r²SCAN": 0.26, "HSE06": 0.28, "DD-PBE0": 0.3, "HISS": 0.34, "HSE06, relaxed": 0.28}, "least": {"r²SCAN": -0.65, "HSE06": -0.78, "DD-PBE0": -0.79, "HISS": -0.79, "HSE06, relaxed": -0.76}, "most": {"r²SCAN": 0.18, "HSE06": 0.12, "DD-PBE0": 0.18, "HISS": 0.33, "HSE06, relaxed": 0.12}}, "the barrier of the lowest hop found at charge +1 (the proton moves to another O), in eV": {"sites": 30, "mean": {"r²SCAN": 0.69, "HSE06": 0.72, "DD-PBE0": 0.75, "HISS": 0.8, "HSE06, relaxed": 0.72}, "standard_deviation": {"r²SCAN": 0.3, "HSE06": 0.32, "DD-PBE0": 0.33, "HISS": 0.35, "HSE06, relaxed": 0.32}, "least": {"r²SCAN": 0.17, "HSE06": 0.2, "DD-PBE0": 0.22, "HISS": 0.26, "HSE06, relaxed": 0.2}, "most": {"r²SCAN": 1.35, "HSE06": 1.5, "DD-PBE0": 1.6, "HISS": 1.79, "HSE06, relaxed": 1.51}, "HSE06's_mean_by_the_metals": {"Ga2": "0.71 at 13 sites", "In2Ga": "0.61 at 5 sites", "InGa": "0.69 at 8 sites", "InGa2": "0.98 at 4 sites"}}, "the barrier of the lowest hop found at charge −1 (H moves among the metals), in eV": {"sites": 28, "mean": {"r²SCAN": 0.83, "HSE06": 0.84, "DD-PBE0": 0.86, "HISS": 0.92, "HSE06, relaxed": 0.85}, "standard_deviation": {"r²SCAN": 0.3, "HSE06": 0.3, "DD-PBE0": 0.3, "HISS": 0.34, "HSE06, relaxed": 0.29}, "least": {"r²SCAN": 0.26, "HSE06": 0.3, "DD-PBE0": 0.31, "HISS": 0.28, "HSE06, relaxed": 0.3}, "most": {"r²SCAN": 1.43, "HSE06": 1.42, "DD-PBE0": 1.43, "HISS": 1.57, "HSE06, relaxed": 1.42}, "HSE06's_mean_by_the_metals": {"Ga": "0.91 at 12 sites", "Ga2": "0.72 at 4 sites", "InGa": "0.93 at 9 sites"}, "note": "In r²SCAN the defect would probably ionise first at 3 of them."}, "log10 of the rate per second of the lowest hop found at charge −1 (H moves among the metals), at 100 °C": {"sites": 28, "mean": {"r²SCAN": 2.1, "HSE06": 2.0, "DD-PBE0": 1.7, "HISS": 0.9, "HSE06, relaxed": 1.9}, "standard_deviation": {"r²SCAN": 4.0, "HSE06": 3.8, "DD-PBE0": 3.9, "HISS": 4.2, "HSE06, relaxed": 3.8}}, "log10 of the rate per second of the lowest hop found at charge −1 (H moves among the metals), at 250 °C": {"sites": 28, "mean": {"r²SCAN": 5.2, "HSE06": 5.1, "DD-PBE0": 4.9, "HISS": 4.4, "HSE06, relaxed": 5.1}, "standard_deviation": {"r²SCAN": 2.8, "HSE06": 2.7, "DD-PBE0": 2.8, "HISS": 3.0, "HSE06, relaxed": 2.7}}, "log10 of the rate per second of the lowest hop found at charge −1 (H moves among the metals), at 400 °C": {"sites": 28, "mean": {"r²SCAN": 7.0, "HSE06": 6.9, "DD-PBE0": 6.8, "HISS": 6.3, "HSE06, relaxed": 6.9}, "standard_deviation": {"r²SCAN": 2.2, "HSE06": 2.1, "DD-PBE0": 2.1, "HISS": 2.3, "HSE06, relaxed": 2.1}}, "log10 of the rate per second of the lowest hop found at charge +1 (the proton moves to another O), at 100 °C": {"sites": 29, "mean": {"r²SCAN": 4.5, "HSE06": 4.1, "DD-PBE0": 3.8, "HISS": 3.1, "HSE06, relaxed": 4.1}, "standard_deviation": {"r²SCAN": 4.2, "HSE06": 4.3, "DD-PBE0": 4.4, "HISS": 4.7, "HSE06, relaxed": 4.4}, "note": "At 1 of the 32 sites the hop is too fast for the theory in some method, and the mean takes its formula's rate all the same, up to kT/h."}, "log10 of the rate per second of the lowest hop found at charge +1 (the proton moves to another O), at 250 °C": {"sites": 29, "mean": {"r²SCAN": 6.9, "HSE06": 6.6, "DD-PBE0": 6.4, "HISS": 5.9, "HSE06, relaxed": 6.6}, "standard_deviation": {"r²SCAN": 3.0, "HSE06": 3.1, "DD-PBE0": 3.1, "HISS": 3.3, "HSE06, relaxed": 3.1}, "note": "At 1 of the 32 sites the hop is too fast for the theory in some method, and the mean takes its formula's rate all the same, up to kT/h."}, "log10 of the rate per second of the lowest hop found at charge +1 (the proton moves to another O), at 400 °C": {"sites": 29, "mean": {"r²SCAN": 8.3, "HSE06": 8.1, "DD-PBE0": 7.9, "HISS": 7.5, "HSE06, relaxed": 8.0}, "standard_deviation": {"r²SCAN": 2.3, "HSE06": 2.4, "DD-PBE0": 2.4, "HISS": 2.6, "HSE06, relaxed": 2.4}, "note": "At 1 of the 32 sites the hop is too fast for the theory in some method, and the mean takes its formula's rate all the same, up to kT/h."}, "the barrier of the lowest hop found at charge −1 (from H on metal to a hydroxyl), in eV": {"sites": 17, "mean": {"HSE06": 1.23, "DD-PBE0": 1.29, "HISS": 1.41, "HSE06, relaxed": 1.23}, "standard_deviation": {"HSE06": 0.31, "DD-PBE0": 0.31, "HISS": 0.31, "HSE06, relaxed": 0.3}, "least": {"HSE06": 0.82, "DD-PBE0": 0.92, "HISS": 1.0, "HSE06, relaxed": 0.83}, "most": {"HSE06": 1.75, "DD-PBE0": 1.86, "HISS": 2.15, "HSE06, relaxed": 1.75}, "HSE06's_mean_by_the_metals": {"Ga": "1.43 at 8 sites", "InGa": "1.08 at 8 sites"}, "note": "In r²SCAN the hop is shallow at 5 of them, where a larger cell would probably lower its barrier."}, "log10 of the rate per second of the lowest hop found at charge −1 (from H on metal to a hydroxyl), at 100 °C": {"sites": 17, "mean": {"HSE06": -1.9, "DD-PBE0": -2.7, "HISS": -4.3, "HSE06, relaxed": -1.9}, "standard_deviation": {"HSE06": 4.2, "DD-PBE0": 4.2, "HISS": 4.2, "HSE06, relaxed": 4.2}}, "log10 of the rate per second of the lowest hop found at charge −1 (from H on metal to a hydroxyl), at 250 °C": {"sites": 17, "mean": {"HSE06": 2.5, "DD-PBE0": 1.9, "HISS": 0.8, "HSE06, relaxed": 2.5}, "standard_deviation": {"HSE06": 3.0, "DD-PBE0": 2.9, "HISS": 2.9, "HSE06, relaxed": 3.0}}, "log10 of the rate per second of the lowest hop found at charge −1 (from H on metal to a hydroxyl), at 400 °C": {"sites": 17, "mean": {"HSE06": 5.0, "DD-PBE0": 4.6, "HISS": 3.6, "HSE06, relaxed": 5.0}, "standard_deviation": {"HSE06": 2.3, "DD-PBE0": 2.3, "HISS": 2.3, "HSE06, relaxed": 2.3}}}